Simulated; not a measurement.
{"formula": "MnGe2O6", "space_group": "P4_2/mnm", "property": "Bader charges", "method": {"name": "r²SCAN+U (U = 1.7 eV on Mn), with Bader's analysis of the density", "program": "our DFT code", "known_error": "In our tests on over 100 crystals, our DFT code's and VASP's mean charges of an element differed by 0.01 e in the median, and by about 0.3 e at most, in perchlorates, where our DFT code's match a calculation with all the electrons."}, "notes": ["A Bader charge is not an oxidation state: in a salt it's usually smaller, and in an alloy it also counts how the atoms share the space.", "Our own script averages the atoms' charges, and gives any maximum of the density on a bond between two like atoms of a non-metal or metalloid to those atoms.", "The remaining notes are on the crystal's structure and ground state.", "In our tests on oxides, the gap in r²SCAN with a U missed measured ones by 0.5 eV on average, and was about as often too wide as too narrow.", "r²SCAN+U can choose the wrong magnetic order, or give one to a crystal that really has none."], "values": {"mean_charges_e": {"Mn": 2.08, "Ge": 2.59, "O": -1.21}, "mean_basin_volumes_Å3": {"Mn": 6.6, "Ge": 6.0, "O": 10.9}}, "structure": {"cell": {"a": 4.403, "c": 8.645}, "sites": [["Mn", "2a", 0, 0, 0], ["Ge", "4e", 0, 0, 0.3334], ["O", "4f", 0.3065, 0.3065, 0], ["O", "8j", 0.3059, 0.3059, 0.3322]], "relaxed_in": "r²SCAN+U (U = 1.7 eV on Mn)", "starting_structure": "a calculated one from the Alexandria database"}, "ground_state": {"method": "r²SCAN+U", "program": "our DFT code", "energy_above_hull_meV_per_atom": 0, "magnetic_order": "ferromagnetic"}, "notes_on_the_results": {"notes": ["The remaining notes are on the crystal's structure and ground state.", "The gap depends on the magnetic order: on the k-points of the final runs in r²SCAN+U, an order with opposed spins at +0.8 meV per Mn has a gap about 0.4 eV wider than the given order's."]}, "run_times": {"this_property": ["Our DFT code, r²SCAN+U single point with Bader charges (18 atoms, 216 k-points, spin-polarised): 51 s on 4 vCPUs (AMD EPYC)."]}}